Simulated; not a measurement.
{"material": "amorphous SiO₂/largely crystalline HfO₂ with an oxide layer of 75% Nb and 25% Lu", "family": "dipole layers between amorphous silica and largely crystalline hafnia", "design": {"dopant": "Lu", "codopant": "Nb", "share": 75}, "added_cations_1e14_per_cm2": {"Lu": 1.81, "Nb": 5.44}, "method": "Learned potentials made this structure. NEP89 quenched the two films, and PET-MAD relaxed them, and then, with every mass set to 25 u, melted the middle of the stack at 5000 K, held it at 3200 K for 4.5 ps, cooled it to 1400 K in 9 ps and then to 100 K, and relaxed it. r²SCAN at 500 eV (PAW, Γ point, dipole correction) then relaxed it for up to 12 steps, towards 0.12 eV/Å. Atoms tagged 0 stayed where the potentials put them, and those tagged 2 moved as one body. The undoped stacks' and crystalline oxides' values were calculated beforehand in the DFT code, with the same PAW files. A threshold shift is the vacuum step of a blank, which is the same stack with a layer of HfO₂, less this stack's.", "check_against_measurements": "This method missed its check: for six elements, differences between mean shifts were 0.32 V off, where 0.25 was allowed and predicting no change gives 0.44. That supports a large change's direction, and not its size. The other quantities are unchecked. No measured shift was compared for Lu. No measured shift was compared for Nb.", "limits": "There is no silicon channel, gate metal or fixed charge, and the layer was put at the interface by hand. The potentials have no explicit long-range electrostatics. PET-MAD's energies favour large dipoles more than r²SCAN's do, so it probably exaggerates differences between layers. The slab's free faces can set its gap. The melt's height is fixed by an assumed volume for each oxide, which the added thickness mostly repeats.", "note": "This is one small glass. Its step scatters from glass to glass by 0.6 to 1.2 V, depending on the layer, so only the mean of many is a prediction. A state's shares are as the DFT code divides it among the atoms, and another division would give other shares.", "zero_of_the_shifts": "The blank only adds HfO₂ to HfO₂, which should shift nothing, yet its vacuum step lies 0.26 ± 0.05 V from that of the stack with no layer, for an unknown cause. So the zero of these shifts is unsure by about that much, and those from the blank were mostly more negative than the measured ones. This layer's mean shift is negative from the blank and positive from the stack with no layer, so the calculation doesn't show which way it moves a threshold.", "threshold_shift_of_all_cells_V": {"mean": -0.07, "standard_error": 0.066, "cells": 128, "mean_from_the_stack_with_no_layer": 0.194}, "r2SCAN": {"vacuum_step_hafnia_less_silica_eV": -2.088, "slab_gap_eV": 2.679, "highest_filled_state_shares": {"O": 0.95, "Si": 0.05, "Hf": 0.0, "Lu": 0.0, "Nb": 0.0}, "lowest_empty_state_shares": {"O": 0.33, "Si": 0.0, "Hf": 0.05, "Lu": 0.0, "Nb": 0.62}, "threshold_shift_V": 0.793, "largest_force_left_eV_per_angstrom": 0.08, "dopants": {"Lu": {"effective_coordination_number": 4.81, "oxygen_bond_angstrom": 2.161, "share_of_its_oxygens_on_Si": 0.78, "share_of_its_oxygens_on_Hf": 0.22}, "Nb": {"effective_coordination_number": 4.77, "oxygen_bond_angstrom": 1.932, "share_of_its_oxygens_on_Si": 0.22, "share_of_its_oxygens_on_Hf": 0.67}}, "Si_O_Si_bridges": 39, "oxygens_on_one_Si": 18, "O_O_bonds": 0}, "structure_from_the_learned_potentials": {"cell_angstrom": [10.5, 10.5, 29.0], "elements": "O O Si O O O O Si O O O Si O O O Si O Si Si O O O O O O O Si O Si Si O O O Si O O Si O Si O Si O O O O Si O O Si O Si O O O O Si O O Si O O Si Si O O Si Si O Si Si O O O O Hf O O O O O O O O O Hf Hf O Hf Hf O O Hf O Hf O O O Hf O Hf Hf O O O O O O Hf Hf O O O Hf Hf O O Hf O Hf O O Hf O O O Hf O O O O Hf Hf O Hf O O O Hf O O O O Hf Hf Lu O O O O Nb O O Nb O O O O Nb O O Nb O Lu O O O Nb Nb O O", "tags": "10001001100001100100101100100110101011111001100111110011100001001111001122121112221222121112211211212121222122111212121122221221111222112111212111111111111111111111111111", "positions_angstrom": [[6.253, 8.899, 9.674], [10.329, 9.98, 5.234], [3.38, 1.358, 5.937], [6.757, 5.049, 8.131], [1.178, 10.063, 9.523], [6.169, 8.656, 5.434], [4.841, 9.188, 7.616], [2.427, 0.117, 10.358], [4.947, 6.06, 14.833], [3.032, 5.545, 5.009], [8.821, 7.913, 5.31], [7.364, 7.682, 5.977], [7.902, 3.769, 6.162], [7.895, 6.835, 9.999], [3.002, 1.66, 10.021], [0.332, 0.782, 6.052], [10.494, 8.426, 7.342], [4.184, 2.039, 8.947], [10.331, 9.633, 8.431], [9.469, 2.91, 8.158], [10.266, 2.048, 10.387], [4.723, 3.605, 8.758], [5.413, 6.438, 9.416], [5.4, 0.935, 9.156], [10.488, 4.592, 6.454], [1.016, 7.548, 5.043], [9.716, 1.547, 9.016], [3.54, 8.05, 5.671], [9.413, 3.357, 6.597], [2.664, 8.342, 15.503], [4.248, 8.574, 15.748], [0.295, 0.471, 7.656], [8.945, 0.146, 8.881], [10.304, 8.426, 5.712], [1.775, 4.176, 12.022], [1.853, 0.997, 5.616], [2.346, 5.169, 13.106], [6.409, 5.875, 12.623], [1.587, 10.244, 13.441], [1.652, 0.839, 14.64], [9.284, 7.432, 10.591], [9.912, 2.078, 5.73], [6.963, 6.157, 5.673], [7.364, 10.059, 13.89], [0.934, 4.706, 8.927], [3.625, 4.202, 5.775], [1.872, 6.428, 7.174], [3.661, 6.021, 12.605], [6.731, 7.467, 9.064], [3.706, 9.649, 10.009], [5.71, 4.802, 9.327], [0.644, 10.214, 18.427], [3.558, 1.579, 7.544], [3.666, 2.724, 5.085], [2.149, 0.082, 11.981], [5.046, 9.822, 9.118], [5.293, 8.125, 13.239], [4.324, 0.111, 5.47], [2.386, 6.914, 5.69], [5.187, 4.408, 6.142], [7.48, 7.823, 7.576], [6.996, 4.421, 12.133], [4.714, 9.126, 6.015], [2.556, 3.998, 6.998], [8.611, 4.424, 12.161], [6.701, 3.319, 14.841], [5.063, 6.516, 13.29], [2.178, 8.81, 14.029], [6.7, 4.818, 6.519], [1.29, 4.928, 7.41], [6.355, 4.164, 10.667], [9.853, 8.51, 9.631], [6.251, 5.727, 23.927], [1.001, 8.481, 22.166], [1.175, 1.145, 19.915], [0.992, 5.753, 21.975], [7.266, 4.74, 15.402], [9.599, 9.799, 20.417], [6.435, 1.819, 20.226], [4.504, 8.483, 22.155], [4.503, 0.508, 21.97], [6.251, 0.477, 23.922], [6.749, 7.21, 16.935], [2.748, 5.728, 23.921], [9.753, 9.601, 22.464], [7.999, 1.764, 23.559], [1.341, 7.632, 19.039], [8.0, 7.013, 23.557], [9.888, 8.617, 18.786], [2.666, 10.014, 20.28], [8.816, 8.046, 12.129], [4.501, 1.766, 23.553], [4.499, 3.232, 22.164], [4.726, 0.95, 19.895], [6.533, 7.12, 19.556], [9.75, 8.166, 23.991], [2.811, 4.959, 20.071], [6.063, 8.74, 18.323], [6.248, 8.168, 23.978], [4.73, 5.939, 19.769], [4.5, 7.018, 23.548], [6.243, 4.683, 20.344], [6.248, 2.918, 23.988], [4.534, 10.117, 18.31], [0.996, 3.229, 22.164], [9.748, 5.724, 23.927], [8.007, 8.478, 22.166], [1.012, 0.762, 16.515], [9.746, 4.348, 22.457], [9.747, 2.916, 23.984], [5.269, 3.11, 15.561], [9.684, 1.877, 19.795], [7.942, 5.728, 19.896], [2.747, 4.349, 22.457], [9.566, 7.019, 19.98], [2.754, 8.168, 23.978], [4.253, 4.679, 16.008], [9.754, 0.476, 23.936], [7.972, 0.655, 19.871], [1.06, 3.171, 19.242], [2.748, 2.917, 23.984], [2.754, 9.6, 22.453], [8.006, 0.502, 21.979], [4.502, 5.753, 21.971], [9.665, 4.523, 20.286], [0.999, 1.764, 23.556], [2.755, 0.476, 23.92], [8.3, 4.832, 18.033], [4.178, 7.674, 18.831], [8.043, 9.675, 18.3], [1.159, 5.234, 15.855], [6.25, 4.349, 22.458], [7.997, 3.225, 22.164], [0.997, 7.015, 23.555], [4.615, 2.4, 18.425], [4.462, 4.951, 18.053], [7.998, 5.752, 21.975], [0.81, 5.803, 19.761], [2.469, 3.938, 16.888], [0.386, 5.091, 17.912], [0.996, 0.506, 21.975], [9.414, 7.357, 17.262], [6.257, 9.601, 22.453], [2.747, 9.073, 18.535], [0.206, 4.125, 10.705], [10.46, 9.966, 13.295], [2.978, 2.112, 20.316], [9.749, 5.252, 15.374], [9.555, 10.412, 15.958], [8.878, 9.077, 13.697], [7.638, 2.043, 15.259], [8.66, 7.534, 14.718], [9.772, 3.342, 18.411], [1.99, 9.362, 16.59], [8.052, 1.804, 17.977], [2.264, 6.866, 16.055], [10.384, 2.496, 16.884], [3.072, 3.306, 18.638], [2.714, 4.459, 14.569], [6.42, 10.011, 16.369], [5.463, 9.522, 14.552], [6.243, 9.769, 20.208], [9.508, 6.002, 13.276], [4.559, 0.348, 13.996], [1.078, 6.028, 13.745], [2.252, 1.452, 17.931], [7.93, 0.67, 16.502], [8.2, 6.179, 16.455], [6.496, 3.326, 13.229], [10.214, 6.254, 11.162]]}, "structure_after_r2SCAN": {"cell_angstrom": [10.5, 10.5, 29.0], "elements": "O O Si O O O O Si O O O Si O O O Si O Si Si O O O O O O O Si O Si Si O O O Si O O Si O Si O Si O O O O Si O O Si O Si O O O O Si O O Si O O Si Si O O Si Si O Si Si O O O O Hf O O O O O O O O O Hf Hf O Hf Hf O O Hf O Hf O O O Hf O Hf Hf O O O O O O Hf Hf O O O Hf Hf O O Hf O Hf O O Hf O O O Hf O O O O Hf Hf O Hf O O O Hf O O O O Hf Hf Lu O O O O Nb O O Nb O O O O Nb O O Nb O Lu O O O Nb Nb O O", "tags": "10001001100001100100101100100110101011111001100111110011100001001111001122121112221222121112211211212121222122111212121122221221111222112111212111111111111111111111111111", "positions_angstrom": [[6.274, 8.914, 9.673], [10.329, 9.98, 5.234], [3.38, 1.358, 5.937], [6.757, 5.049, 8.131], [1.2, 10.049, 9.503], [6.169, 8.656, 5.434], [4.841, 9.188, 7.616], [2.447, 0.129, 10.319], [4.972, 6.201, 14.754], [3.032, 5.545, 5.009], [8.821, 7.913, 5.31], [7.364, 7.682, 5.977], [7.902, 3.769, 6.162], [7.887, 6.829, 9.972], [3.013, 1.671, 10.0], [0.332, 0.782, 6.052], [10.494, 8.426, 7.342], [4.2, 2.041, 8.934], [10.331, 9.633, 8.431], [9.469, 2.91, 8.158], [10.315, 2.035, 10.365], [4.723, 3.605, 8.758], [5.39, 6.462, 9.377], [5.416, 0.941, 9.136], [10.488, 4.592, 6.454], [1.016, 7.548, 5.043], [9.748, 1.54, 8.994], [3.54, 8.05, 5.671], [9.413, 3.357, 6.597], [2.761, 8.482, 15.476], [4.338, 8.726, 15.742], [0.295, 0.471, 7.656], [8.952, 0.151, 8.887], [10.304, 8.426, 5.712], [1.73, 4.329, 12.009], [1.853, 0.997, 5.616], [2.344, 5.341, 13.05], [6.414, 5.986, 12.543], [1.643, 10.3, 13.396], [1.658, 0.936, 14.557], [9.264, 7.447, 10.552], [9.912, 2.078, 5.73], [6.963, 6.157, 5.673], [7.412, 10.207, 13.868], [0.934, 4.706, 8.926], [3.625, 4.202, 5.775], [1.872, 6.428, 7.174], [3.663, 6.169, 12.53], [6.719, 7.478, 9.046], [3.729, 9.659, 10.003], [5.682, 4.827, 9.3], [0.625, 10.382, 18.322], [3.558, 1.579, 7.544], [3.666, 2.724, 5.085], [2.171, 0.133, 11.936], [5.064, 9.83, 9.107], [5.322, 8.254, 13.166], [4.324, 0.111, 5.47], [2.386, 6.914, 5.69], [5.187, 4.408, 6.142], [7.48, 7.823, 7.576], [6.976, 4.511, 12.083], [4.714, 9.126, 6.015], [2.556, 3.998, 6.998], [8.592, 4.477, 12.126], [6.706, 3.472, 14.782], [5.076, 6.647, 13.207], [2.32, 8.915, 13.985], [6.7, 4.818, 6.519], [1.29, 4.928, 7.41], [6.332, 4.207, 10.641], [9.854, 8.525, 9.619], [6.218, 5.937, 23.828], [0.968, 8.691, 22.068], [1.14, 1.32, 19.813], [0.96, 5.963, 21.876], [7.312, 4.898, 15.281], [9.587, 9.998, 20.316], [6.405, 1.994, 20.117], [4.472, 8.693, 22.056], [4.47, 0.718, 21.871], [6.218, 0.687, 23.824], [6.786, 7.36, 16.86], [2.715, 5.938, 23.822], [9.72, 9.811, 22.365], [7.966, 1.974, 23.461], [1.315, 7.82, 18.97], [7.967, 7.222, 23.458], [9.859, 8.794, 18.679], [2.636, 10.201, 20.196], [8.777, 8.117, 12.052], [4.468, 1.975, 23.454], [4.466, 3.441, 22.065], [4.69, 1.135, 19.796], [6.508, 7.294, 19.442], [9.718, 8.375, 23.893], [2.781, 5.14, 20.004], [6.029, 8.917, 18.21], [6.216, 8.378, 23.88], [4.706, 6.128, 19.678], [4.468, 7.228, 23.449], [6.217, 4.874, 20.253], [6.216, 3.128, 23.889], [4.506, 10.302, 18.218], [0.964, 3.438, 22.065], [9.715, 5.934, 23.828], [7.974, 8.688, 22.068], [1.016, 0.91, 16.426], [9.713, 4.557, 22.358], [9.714, 3.126, 23.886], [5.297, 3.274, 15.545], [9.651, 2.069, 19.712], [7.914, 5.909, 19.793], [2.714, 4.559, 22.358], [9.524, 7.208, 19.871], [2.721, 8.377, 23.879], [4.253, 4.838, 15.933], [9.721, 0.685, 23.837], [7.94, 0.83, 19.764], [1.033, 3.332, 19.156], [2.715, 3.127, 23.885], [2.721, 9.81, 22.354], [7.973, 0.712, 21.88], [4.469, 5.962, 21.872], [9.64, 4.714, 20.195], [0.966, 1.974, 23.457], [2.722, 0.686, 23.822], [8.303, 4.991, 17.943], [4.158, 7.86, 18.759], [8.025, 9.83, 18.207], [1.188, 5.412, 15.802], [6.218, 4.559, 22.359], [7.964, 3.434, 22.065], [0.965, 7.224, 23.457], [4.592, 2.599, 18.345], [4.42, 5.144, 17.976], [7.965, 5.962, 21.876], [0.78, 6.001, 19.671], [2.461, 4.07, 16.803], [0.401, 5.266, 17.845], [0.963, 0.716, 21.876], [9.461, 7.507, 17.148], [6.224, 9.81, 22.354], [2.731, 9.249, 18.462], [0.154, 4.144, 10.687], [10.53, 9.931, 13.277], [2.946, 2.297, 20.236], [9.784, 5.357, 15.324], [9.582, 10.558, 15.901], [8.883, 9.158, 13.596], [7.664, 2.205, 15.173], [8.66, 7.632, 14.634], [9.755, 3.501, 18.313], [2.026, 9.519, 16.509], [8.053, 1.946, 17.876], [2.358, 7.01, 16.038], [10.392, 2.665, 16.795], [3.045, 3.489, 18.566], [2.732, 4.622, 14.503], [6.423, 10.179, 16.293], [5.504, 9.667, 14.458], [6.218, 9.952, 20.108], [9.513, 6.063, 13.229], [4.574, 0.468, 13.897], [1.099, 6.216, 13.719], [2.233, 1.606, 17.871], [7.945, 0.813, 16.393], [8.225, 6.334, 16.35], [6.44, 3.445, 13.185], [10.207, 6.296, 11.146]]}, "run_times": ["melt and quench of 2 cells with the learned potential PET-MAD, 64 runs (170 atoms): 2,197 to 5,024 s each on 4 vCPUs (AMD EPYC, Intel Xeon).", "r²SCAN relaxation, 128 runs (170 atoms): 110 to 1,292 s each on 16 vCPUs (AMD EPYC, Intel Xeon).", "HSE06 single point, 4 runs (170 atoms): 473 to 808 s each on 16 vCPUs (AMD EPYC, Intel Xeon)."]}